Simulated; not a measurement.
{"formula": "Ti2VO5", "space_group": "C2/c", "property": "band gap", "method": {"name": "HSE06, without phonons or spin–orbit coupling", "program": "dft", "known_error": "In our tests on seven magnetic oxides of Ti or V, HSE06's gap was 0.9 to 2.2 eV wider than the measured one."}, "notes": ["Whether the gap is direct is judged in the zone of the magnetic cell, which is twice as large as the crystal's primitive cell and folds its bands.", "HSE06 can hold up moments and open a false gap in a compound that is really a metal, as many with one d electron or a mixed valence are.", "The remaining notes are on the crystal's structure and ground state.", "r²SCAN+U can choose the wrong magnetic order, or give one to a crystal that really has none."], "values": {"band_gap_eV": 1.16, "gap_type": "indirect", "least_direct_gap_eV": 1.23, "sizes_of_the_largest_moments_within_atomic_spheres_μB": {"V": 2.05}}, "structure": {"cell": {"a": 10.082, "b": 5.119, "c": 7.095, "beta": 110.76}, "sites": [["Ti", "8f", 0.1321, 0.4853, 0.2159], ["V", "4a", 0, 0, 0], ["O", "4e", 0, 0.2132, 0.25], ["O", "8f", 0.0845, 0.3533, 0.9427], ["O", "8f", 0.1953, 0.1714, 0.6639]], "relaxed_in": "r²SCAN+U (U = 1.4 eV on Ti and 1 eV on V)", "starting_structure": "a calculated one from the Open Quantum Materials Database"}, "ground_state": {"method": "r²SCAN+U", "program": "dft", "energy_above_hull_meV_per_atom": 11, "band_gap_eV": 0.6, "magnetic_order": "antiferromagnetic"}, "run_times": {"this_property": ["HSE06 single point with band energies (32 atoms, 24 k-points, bands at 6 k-points, spin-polarised): 12 min on 16 vCPUs (Intel Xeon)."]}}